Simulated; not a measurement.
{"formula": "K3Gd(BH4)6", "space_group": "P2_1/c", "property": "phonon spectrum", "method": {"name": "harmonic phonons by finite displacements in r²SCAN", "program": "The DFT code for the forces and phonopy 4.13 for the interpolation, with our own scripts for the force constants and sums", "known_error": "In our tests of r²SCAN on magnetic insulators, mostly with a U, the highest optical frequency at Γ, without any longitudinal shift, was typically 1% from the measured one and at worst 35% (17 crystals), and the entropy, which lacks the spins' part, up to 22% too low (4)."}, "notes": ["The force constants are from frozen waves at 8 distinct wavevectors, on a superlattice that is at least 15 Å across.", "The LO–TO splitting is from Born charges and ε∞ found by perturbation theory with PBEsol, on the crystal as relaxed in PBEsol, so the longitudinal modes and the highest frequency are less sure than the rest.", "The sums over the modes are given whether or not the crystal survives to each temperature, and leave out anharmonicity, thermal expansion and the spins' part.", "An instability between the calculated wavevectors could be missed, as could a weak one to a uniform strain.", "The Debye temperature is that of a Debye spectrum with the same mean frequency, and can lie far from the usual one, which rests on the sound waves.", "The dispersion's lines are in the reciprocal axes of the conventional cell, and run from Γ up to the wave that doubles the primitive cell. A point with * is interpolated, which is least sure for the lowest branches, and can make a real mode imaginary. At ζ = 0 the longitudinal modes have their shift for that direction. Only the lowest and the highest modes are listed, and … stands for the rest.", "Wavevectors q are in the reciprocal axes of the conventional cell.", "The remaining notes are on the crystal's structure and ground state.", "The gap in r²SCAN is typically 20 to 30% too narrow, by our tests.", "r²SCAN can choose the wrong magnetic order, or give one to a crystal that really has none."], "caution": "The crystal's structure or ground state is in some doubt; see the notes after the results.", "values": {"has_imaginary_modes": false, "highest_frequency_cm-1": 2503, "optical_frequencies_at_gamma_cm-1": [42, 46, 54, 59, 61, 62, 63, 68, 70, 75, 77, 77, 82, 82, 85, 86, 87, 87, 87, 99, 108, 110, 113, 118, 120, 139, 144, 146, 148, 152, 152, 154, 154, 161, 166, 182, 182, 186, 189, 200, 202, 204, 206, 211, 219, 222, 227, 227, 233, 240, 240, 243, 254, 265, 265, 273, 279, 279, 280, 284, 293, 294, 295, 298, 308, 310, 315, 319, 321, 326, 328, 335, 336, 336, 338, 358, 359, 366, 368, 379, 382, 560, 560, 571, 571, 583, 584, 596, 597, 612, 612, 620, 621, 1045, 1045, 1045, 1046, 1047, 1047, 1047, 1047, 1048, 1048, 1049, 1049, 1130, 1131, 1138, 1138, 1140, 1141, 1141, 1143, 1144, 1147, 1153, 1154, 1175, 1176, 1176, 1176, 1176, 1176, 1182, 1182, 1189, 1189, 1190, 1190, 1219, 1220, 1220, 1220, 1222, 1222, 1222, 1223, 1225, 1225, 1227, 1227, 1309, 1309, 1320, 1321, 1328, 1328, 1340, 1341, 1342, 1343, 1353, 1355, 2304, 2304, 2312, 2312, 2314, 2315, 2320, 2320, 2320, 2322, 2326, 2326, 2332, 2332, 2332, 2332, 2339, 2339, 2343, 2345, 2346, 2346, 2358, 2359, 2436, 2437, 2441, 2441, 2442, 2444, 2445, 2446, 2447, 2447, 2458, 2459, 2463, 2467, 2475, 2476, 2486, 2486, 2490, 2490, 2493, 2494, 2501, 2503], "frequencies_at_zone_boundary_cm-1": {"q = (0, 0, 1/2)": [27, 27, 30, 30, 46, 46, 61, 61, 63, 63, 66, 66, 75, 75, 78, 78, 82, 82, 93, 93, 93, 93, 108, 108, 110, 110, 118, 118, 128, 128, 151, 151, 155, 155, 155, 155, 172, 172, 189, 189, 189, 189, 200, 200, 207, 207, 216, 216, 224, 224, 228, 228, 241, 241, 248, 248, 262, 262, 277, 277, 282, 282, 290, 290, 296, 296, 303, 303, 319, 319, 321, 321, 328, 328, 337, 337, 338, 338, 359, 359, 368, 368, 381, 381, 560, 560, 571, 571, 584, 584, 597, 597, 612, 612, 620, 620, 1045, 1045, 1046, 1046, 1047, 1047, 1047, 1047, 1048, 1048, 1049, 1049, 1131, 1131, 1138, 1138, 1140, 1140, 1144, 1144, 1148, 1148, 1153, 1153, 1175, 1175, 1176, 1176, 1176, 1176, 1182, 1182, 1189, 1189, 1190, 1190, 1219, 1219, 1220, 1220, 1222, 1222, 1223, 1223, 1225, 1225, 1227, 1227, 1309, 1309, 1320, 1320, 1328, 1328, 1343, 1343, 1344, 1344, 1354, 1354, 2304, 2304, 2313, 2313, 2316, 2316, 2320, 2320, 2322, 2322, 2326, 2326, 2332, 2332, 2333, 2333, 2339, 2339, 2345, 2345, 2347, 2347, 2358, 2358, 2436, 2436, 2441, 2441, 2444, 2444, 2446, 2446, 2448, 2448, 2458, 2458, 2465, 2465, 2476, 2476, 2488, 2488, 2492, 2492, 2493, 2493, 2503, 2503], "q = (1/2, 0, 0)": [33, 38, 40, 43, 44, 46, 55, 56, 57, 59, 61, 62, 77, 79, 81, 83, 83, 86, 88, 88, 91, 92, 101, 103, 116, 120, 122, 130, 134, 135, 136, 141, 144, 149, 159, 160, 170, 175, 176, 181, 184, 190, 193, 197, 197, 209, 218, 219, 220, 225, 237, 238, 239, 245, 245, 251, 260, 261, 278, 279, 281, 287, 289, 295, 296, 296, 299, 304, 304, 321, 322, 326, 327, 332, 337, 338, 339, 345, 363, 363, 363, 365, 378, 382, 560, 560, 570, 570, 583, 584, 596, 596, 612, 612, 620, 621, 1044, 1045, 1046, 1047, 1047, 1047, 1048, 1048, 1048, 1049, 1049, 1050, 1130, 1131, 1138, 1139, 1140, 1141, 1142, 1143, 1146, 1148, 1151, 1154, 1175, 1176, 1176, 1177, 1177, 1177, 1182, 1182, 1189, 1190, 1190, 1190, 1219, 1220, 1220, 1220, 1222, 1222, 1222, 1222, 1225, 1225, 1226, 1227, 1309, 1310, 1320, 1321, 1329, 1330, 1340, 1343, 1343, 1346, 1353, 1355, 2306, 2308, 2312, 2313, 2314, 2315, 2320, 2321, 2322, 2322, 2326, 2326, 2332, 2332, 2332, 2337, 2338, 2339, 2343, 2346, 2346, 2348, 2358, 2358, 2438, 2438, 2440, 2442, 2443, 2445, 2445, 2447, 2450, 2450, 2458, 2459, 2463, 2467, 2475, 2479, 2487, 2487, 2487, 2491, 2492, 2496, 2500, 2503], "q = (1/2, 1/2, 1/2)": [34, 34, 41, 41, 54, 54, 56, 56, 60, 60, 68, 68, 69, 69, 77, 77, 82, 82, 83, 83, 93, 93, 98, 98, 106, 106, 115, 115, 145, 145, 148, 148, 155, 155, 164, 164, 167, 167, 183, 183, 190, 190, 193, 193, 210, 210, 214, 214, 222, 222, 233, 233, 242, 242, 246, 246, 272, 272, 277, 277, 282, 282, 292, 292, 297, 297, 301, 301, 317, 317, 322, 322, 322, 322, 340, 340, 341, 341, 358, 358, 369, 369, 378, 378, 558, 558, 570, 570, 583, 583, 598, 598, 613, 613, 621, 621, 1045, 1045, 1046, 1046, 1047, 1047, 1048, 1048, 1049, 1049, 1049, 1049, 1136, 1136, 1137, 1137, 1139, 1139, 1144, 1144, 1144, 1144, 1152, 1152, 1176, 1176, 1177, 1177, 1178, 1178, 1181, 1181, 1189, 1189, 1190, 1190, 1220, 1220, 1220, 1220, 1222, 1222, 1223, 1223, 1226, 1226, 1227, 1227, 1309, 1309, 1321, 1321, 1328, 1328, 1341, 1341, 1345, 1345, 1353, 1353, 2307, 2307, 2313, 2313, 2314, 2314, 2320, 2320, 2320, 2320, 2328, 2328, 2332, 2332, 2334, 2334, 2340, 2340, 2344, 2344, 2346, 2346, 2359, 2359, 2439, 2439, 2442, 2442, 2443, 2443, 2446, 2446, 2448, 2448, 2457, 2457, 2465, 2465, 2477, 2477, 2487, 2487, 2490, 2490, 2497, 2497, 2499, 2499], "q = (1/2, 0, 1/2)": [37, 37, 39, 39, 49, 49, 54, 54, 58, 58, 67, 67, 70, 70, 76, 76, 77, 77, 90, 90, 98, 98, 105, 105, 116, 116, 122, 122, 136, 136, 144, 144, 156, 156, 158, 158, 172, 172, 177, 177, 186, 186, 189, 189, 200, 200, 220, 220, 227, 227, 237, 237, 238, 238, 252, 252, 264, 264, 277, 277, 283, 283, 290, 290, 296, 296, 301, 301, 315, 315, 323, 323, 331, 331, 337, 337, 342, 342, 363, 363, 364, 364, 380, 380, 560, 560, 570, 570, 584, 584, 596, 596, 612, 612, 620, 620, 1044, 1044, 1046, 1046, 1047, 1047, 1048, 1048, 1048, 1048, 1050, 1050, 1131, 1131, 1139, 1139, 1140, 1140, 1143, 1143, 1146, 1146, 1153, 1153, 1175, 1175, 1176, 1176, 1177, 1177, 1182, 1182, 1189, 1189, 1190, 1190, 1220, 1220, 1220, 1220, 1222, 1222, 1222, 1222, 1225, 1225, 1227, 1227, 1310, 1310, 1320, 1320, 1330, 1330, 1340, 1340, 1346, 1346, 1354, 1354, 2308, 2308, 2312, 2312, 2315, 2315, 2320, 2320, 2322, 2322, 2326, 2326, 2332, 2332, 2334, 2334, 2339, 2339, 2345, 2345, 2346, 2346, 2358, 2358, 2438, 2438, 2441, 2441, 2444, 2444, 2446, 2446, 2450, 2450, 2458, 2458, 2465, 2465, 2477, 2477, 2487, 2487, 2489, 2489, 2494, 2494, 2502, 2502], "q = (0, 1/2, 1/2)": [38, 38, 46, 46, 49, 49, 63, 63, 63, 63, 63, 63, 72, 72, 80, 80, 83, 83, 89, 89, 94, 94, 94, 94, 110, 110, 120, 120, 131, 131, 139, 139, 151, 151, 162, 162, 188, 188, 188, 188, 197, 197, 200, 200, 204, 204, 214, 214, 214, 214, 230, 230, 239, 239, 247, 247, 268, 268, 276, 276, 280, 280, 293, 293, 298, 298, 300, 300, 313, 313, 323, 323, 327, 327, 338, 338, 340, 340, 353, 353, 373, 373, 381, 381, 559, 559, 571, 571, 584, 584, 597, 597, 612, 612, 620, 620, 1045, 1045, 1046, 1046, 1047, 1047, 1047, 1047, 1048, 1048, 1049, 1049, 1136, 1136, 1136, 1136, 1139, 1139, 1143, 1143, 1146, 1146, 1152, 1152, 1176, 1176, 1176, 1176, 1179, 1179, 1181, 1181, 1189, 1189, 1190, 1190, 1219, 1219, 1220, 1220, 1222, 1222, 1223, 1223, 1225, 1225, 1227, 1227, 1310, 1310, 1320, 1320, 1329, 1329, 1342, 1342, 1343, 1343, 1353, 1353, 2304, 2304, 2313, 2313, 2314, 2314, 2320, 2320, 2320, 2320, 2329, 2329, 2332, 2332, 2335, 2335, 2340, 2340, 2345, 2345, 2345, 2345, 2359, 2359, 2438, 2438, 2441, 2441, 2443, 2443, 2445, 2445, 2452, 2452, 2458, 2458, 2465, 2465, 2475, 2475, 2487, 2487, 2490, 2490, 2498, 2498, 2500, 2500], "q = (0, 1/2, 0)": [39, 39, 42, 42, 50, 50, 60, 60, 66, 66, 69, 69, 70, 70, 77, 77, 82, 82, 85, 85, 89, 89, 98, 98, 110, 110, 119, 119, 133, 133, 144, 144, 154, 154, 167, 167, 178, 178, 186, 186, 194, 194, 200, 200, 209, 209, 213, 213, 220, 220, 227, 227, 243, 243, 245, 245, 268, 268, 278, 278, 283, 283, 290, 290, 295, 295, 302, 302, 318, 318, 322, 322, 326, 326, 337, 337, 339, 339, 354, 354, 373, 373, 381, 381, 559, 559, 571, 571, 583, 583, 597, 597, 612, 612, 621, 621, 1045, 1045, 1046, 1046, 1047, 1047, 1047, 1047, 1048, 1048, 1049, 1049, 1136, 1136, 1137, 1137, 1140, 1140, 1144, 1144, 1144, 1144, 1153, 1153, 1176, 1176, 1176, 1176, 1179, 1179, 1181, 1181, 1189, 1189, 1190, 1190, 1219, 1219, 1220, 1220, 1222, 1222, 1223, 1223, 1225, 1225, 1227, 1227, 1310, 1310, 1321, 1321, 1329, 1329, 1340, 1340, 1343, 1343, 1354, 1354, 2304, 2304, 2312, 2312, 2314, 2314, 2320, 2320, 2320, 2320, 2330, 2330, 2332, 2332, 2335, 2335, 2340, 2340, 2344, 2344, 2346, 2346, 2359, 2359, 2438, 2438, 2440, 2440, 2443, 2443, 2445, 2445, 2451, 2451, 2458, 2458, 2465, 2465, 2475, 2475, 2486, 2486, 2490, 2490, 2498, 2498, 2500, 2500], "q = (1/2, 1/2, 0)": [42, 42, 46, 46, 49, 49, 50, 50, 58, 58, 62, 62, 72, 72, 74, 74, 86, 86, 89, 89, 97, 97, 99, 99, 105, 105, 116, 116, 132, 132, 153, 153, 161, 161, 164, 164, 167, 167, 178, 178, 191, 191, 198, 198, 208, 208, 217, 217, 221, 221, 230, 230, 238, 238, 250, 250, 270, 270, 275, 275, 284, 284, 292, 292, 299, 299, 300, 300, 314, 314, 320, 320, 325, 325, 339, 339, 342, 342, 358, 358, 369, 369, 378, 378, 558, 558, 570, 570, 584, 584, 598, 598, 613, 613, 620, 620, 1045, 1045, 1046, 1046, 1047, 1047, 1047, 1047, 1049, 1049, 1049, 1049, 1136, 1136, 1137, 1137, 1139, 1139, 1144, 1144, 1145, 1145, 1152, 1152, 1176, 1176, 1177, 1177, 1178, 1178, 1181, 1181, 1189, 1189, 1190, 1190, 1220, 1220, 1220, 1220, 1222, 1222, 1223, 1223, 1225, 1225, 1227, 1227, 1309, 1309, 1321, 1321, 1328, 1328, 1341, 1341, 1345, 1345, 1353, 1353, 2307, 2307, 2312, 2312, 2316, 2316, 2320, 2320, 2320, 2320, 2329, 2329, 2332, 2332, 2333, 2333, 2340, 2340, 2344, 2344, 2346, 2346, 2359, 2359, 2440, 2440, 2441, 2441, 2442, 2442, 2447, 2447, 2448, 2448, 2457, 2457, 2465, 2465, 2478, 2478, 2486, 2486, 2491, 2491, 2497, 2497, 2499, 2499]}, "dispersion_cm-1": {"(ζ, 0, 0)": {"ζ = 0": [0, 0, 0, 42, 46, 54, 59, 61, 62, 63, 68, 70, 76, 77, 77, 82, 82, "…", 2490, 2493, 2494, 2502, 2503], "ζ = 1/4*": [24, 27, 41, 42, 44, 49, 53, 57, 61, 61, 66, 68, 69, 75, 77, "…", 2492, 2493, 2494, 2502, 2502], "ζ = 1/2": [33, 38, 40, 43, 44, 46, 55, 56, 57, 59, 61, 62, 77, 79, 81, "…", 2491, 2492, 2496, 2500, 2503]}, "(0, ζ, 0)": {"ζ = 0": [0, 0, 0, 42, 46, 54, 59, 61, 62, 63, 69, 70, 75, 77, 80, 82, 82, "…", 2490, 2493, 2494, 2494, 2501, 2503], "ζ = 1/4*": [22, 24, 37, 44, 48, 53, 58, 59, 64, 66, 66, 71, 73, 77, 77, "…", 2491, 2495, 2497, 2500, 2502], "ζ = 1/2": [39, 39, 42, 42, 50, 50, 60, 60, 66, 66, 69, 69, 70, 70, 77, 77, 82, 82, 85, 85, 89, 89, 98, 98, 110, 110, 119, 119, 133, 133, "…", 2475, 2475, 2486, 2486, 2490, 2490, 2498, 2498, 2500, 2500]}, "(0, 0, ζ)": {"ζ = 0": [0, 0, 0, 42, 47, 54, 59, 61, 62, 63, 68, 70, 77, 77, 79, 82, 82, "…", 2491, 2493, 2494, 2502, 2503], "ζ = 1/4*": [14, 16, 24, 38, 42, 55, 56, 58, 64, 67, 68, 71, 74, 75, 78, "…", 2492, 2493, 2494, 2502, 2503], "ζ = 1/2": [27, 27, 30, 30, 46, 46, 61, 61, 63, 63, 67, 67, 75, 75, 78, 78, 82, 82, 93, 93, 93, 93, 108, 108, 110, 110, 118, 118, 128, 128, "…", 2476, 2476, 2488, 2488, 2492, 2492, 2493, 2493, 2503, 2503]}}, "density_of_states": {"bin_width_cm-1": 200, "percent_of_modes": [22, 20, 4, 2, 0, 18, 12, 0, 0, 0, 0, 12, 12]}, "mean_frequency_cm-1": 1028, "mean_frequency_by_element_cm-1": {"K": 88, "Gd": 99, "B": 563, "H": 1301}, "debye_temperature_of_the_mean_frequency_K": 1972, "widest_gap_cm-1": 949, "branch_groups": [{"branches": 56, "range_cm-1": [0, 254], "kinetic_energy_percent": {"K": 32, "B": 31, "H": 28}}, {"branches": 22, "range_cm-1": [260, 345], "kinetic_energy_percent": {"H": 63, "B": 34}}, {"branches": 6, "range_cm-1": [353, 383], "kinetic_energy_percent": {"H": 63, "B": 35}}, {"branches": 2, "range_cm-1": [558, 560], "kinetic_energy_percent": {"H": 96}}, {"branches": 2, "range_cm-1": [570, 571], "kinetic_energy_percent": {"H": 92}}, {"branches": 2, "range_cm-1": [583, 584], "kinetic_energy_percent": {"H": 93}}, {"branches": 2, "range_cm-1": [596, 598], "kinetic_energy_percent": {"H": 97}}, {"branches": 2, "range_cm-1": [612, 613], "kinetic_energy_percent": {"H": 93}}, {"branches": 2, "range_cm-1": [620, 621], "kinetic_energy_percent": {"H": 94}}, {"branches": 12, "range_cm-1": [1044, 1050], "kinetic_energy_percent": {"H": 84, "B": 16}}, {"branches": 12, "range_cm-1": [1130, 1154], "kinetic_energy_percent": {"H": 88, "B": 12}}, {"branches": 8, "range_cm-1": [1175, 1182], "kinetic_energy_percent": {"H": 91}}, {"branches": 4, "range_cm-1": [1189, 1190], "kinetic_energy_percent": {"H": 93}}, {"branches": 12, "range_cm-1": [1219, 1227], "kinetic_energy_percent": {"H": 94}}, {"branches": 2, "range_cm-1": [1309, 1313], "kinetic_energy_percent": {"H": 99}}, {"branches": 2, "range_cm-1": [1320, 1321], "kinetic_energy_percent": {"H": 99}}, {"branches": 8, "range_cm-1": [1328, 1355], "kinetic_energy_percent": {"H": 99}}, {"branches": 22, "range_cm-1": [2304, 2348], "kinetic_energy_percent": {"H": 94}}, {"branches": 2, "range_cm-1": [2358, 2359], "kinetic_energy_percent": {"H": 91}}, {"branches": 16, "range_cm-1": [2436, 2479], "kinetic_energy_percent": {"H": 93}}, {"branches": 8, "range_cm-1": [2485, 2503], "kinetic_energy_percent": {"H": 90}}], "zero_point_energy_meV_per_atom": 191.2, "vibrational_free_energy_meV_per_atom": {"50 K": 191, "100 K": 189, "200 K": 182, "298 K": 169, "600 K": 111, "1000 K": -4}, "vibrational_entropy_J_per_K_mol_atoms": {"50 K": 1.8, "100 K": 4.7, "200 K": 9.8, "298 K": 13.8, "600 K": 23.1, "1000 K": 32.2}, "isochoric_heat_capacity_J_per_K_mol_atoms": {"50 K": 2.9, "100 K": 5.8, "200 K": 9.0, "298 K": 11.0, "600 K": 15.8, "1000 K": 19.7}, "isochoric_specific_heat_at_298_K_J_per_g_K": 1.03, "mean_on_site_force_constant_N_per_m": {"K": 23, "Gd": 173, "B": 497, "H": 141}, "rms_displacement_along_one_axis_at_298_K_Å": {"K": 0.206, "Gd": 0.137, "B": 0.181, "H": 0.261}, "rms_displacement_along_one_axis_at_0_K_Å": {"K": 0.077, "Gd": 0.043, "B": 0.086, "H": 0.168}, "rms_displacement_by_axis_at_298_K_Å": {"K": {"a": 0.201, "b": 0.198, "c": 0.205}, "Gd": {"a": 0.139, "b": 0.133, "c": 0.14}, "B": {"a": 0.184, "b": 0.174, "c": 0.184}, "H": {"a": 0.263, "b": 0.252, "c": 0.263}}}, "structure": {"cell": {"a": 7.705, "b": 8.181, "c": 13.704, "beta": 123.99}, "sites": [["K", "2a", 0, 0, 0], ["K", "4e", 0.2493, -0.0754, 0.7627], ["Gd", "2d", 0.5, 0, 0.5], ["B", "4e", 0.1361, 0.6729, 0.9332], ["B", "4e", 0.2722, 0.2065, 0.9395], ["B", "4e", 0.4015, 0.5277, 0.7693], ["H", "4e", 0.0023, 0.7349, 0.8405], ["H", "4e", 0.0835, 0.2828, 0.3871], ["H", "4e", 0.1454, 0.5256, 0.9179], ["H", "4e", 0.2846, 0.5712, 0.7993], ["H", "4e", 0.1019, 0.688, 0.0089], ["H", "4e", 0.3065, 0.7361, 0.9672], ["H", "4e", 0.3309, 0.0654, 0.9596], ["H", "4e", 0.3536, 0.2236, 0.535], ["H", "4e", 0.328, 0.2294, 0.3801], ["H", "4e", 0.4324, 0.6416, 0.7241], ["H", "4e", 0.3267, 0.0902, 0.2056], ["H", "4e", 0.5706, 0.4852, 0.8573]], "relaxed_in": "r²SCAN", "starting_structure": "a calculated one from the Materials Project"}, "ground_state": {"method": "r²SCAN", "program": "dft", "energy_above_hull_meV_per_atom": 5, "magnetic_order": "ferromagnetic", "kind_of_order_is_decided_in_this_method": false}, "notes_on_the_results": {"notes": ["The optical frequencies at Γ are without the shift of the longitudinal modes, which takes none above the highest.", "The zone's boundary is listed only where a wave doubles the cell. The softest mode there has 43% of its kinetic energy on Gd, 31% on K and 19% on B, and moves the atoms mostly along a.", "The forces are those of its calculated ferromagnetic order at 0 K.", "The remaining notes are on the crystal's structure and ground state.", "The crystal's relaxation moved far from the starting structure.", "The magnetic order is undecided, since the lowest states are too close to rank with confidence. The spins lie 7.7 Å or more apart and hardly couple, so they would be paramagnetic at all but the lowest temperatures."]}, "run_times": {"this_property": ["r²SCAN single point, 473 runs (spin-polarised): from 18 s (68 atoms, 16 k-points) to 65 s (136 atoms, 8 k-points) on 16 vCPUs, summing to 5.1 h.", "PBEsol single point, 2 runs (68 atoms, spin-polarised): 10 s (18 k-points) and 23 s (60 k-points) on 16 vCPUs (AMD EPYC).", "PBEsol relaxation (68 atoms, 18 k-points, spin-polarised, 7 steps): 26 s on 16 vCPUs (AMD EPYC).", "PBEsol single point with band energies, 2 runs (68 atoms, 60 k-points, spin-polarised): 25 s (bands at 10 k-points) and 52 s (bands at 47 k-points) on 16 vCPUs (AMD EPYC).", "PBEsol DFPT permittivity and Born charges with their ground state (68 atoms, 18 k-points, further k-points of its own for the field's response, spin-polarised): 64 s on 16 vCPUs (AMD EPYC).", "phonopy, phonon spectrum and thermal properties from given force constants (68 atoms): 25 s on 4 vCPUs (AMD EPYC).", "phonopy, phonon density of states from given force constants (68 atoms): 7 s on 4 vCPUs (AMD EPYC).", "phonopy, phonon dispersion from given force constants (68 atoms): 3 s on 4 vCPUs (AMD EPYC).", "Together these used 82 vCPU-hours."]}}